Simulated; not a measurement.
{"formula": "MgCrAu6", "space_group": "P4/mmm", "property": "optical response and colour of a metal", "method": {"name": "r²SCAN", "program": "dft", "known_error": "In our tests on 21 metals, its reflectance near 633 nm missed the measured one by 4 percentage points in the median, but by 19 to 28 in copper, TiN and AuAl₂, and in an earlier test by 38 in VN."}, "notes": ["The spectrum is that of independent particles, without local fields or spin–orbit coupling. The free electrons' damping isn't calculated, but taken as 0.1 eV. The transitions between bands are smeared by 0.1 eV, and their lifetimes, which would smooth peaks and dips, are left out.", "A reflectance is a flat surface's at normal incidence, and the colour is that of its mirror reflection in daylight. They and ε are means over polarisations. The film is free-standing and has that mean ε, and the sunlight is AM1.5G. The sphere is far smaller than the wavelength, and a value for a range is a mean over photon energy.", "r²SCAN puts the filled d bands of Au too high, so any transitions from them begin too low, in a true metal by some tenths of an eV. These are the figures of the magnetic order that is given, and can change much with that order. The plasma energy and colour can be far off if the moments are false.", "The lowest plasmon is taken as the first energy at which ε₁ rises through zero with an ε₂ under 2, or under 5 if that zero is sharp.", "The remaining notes are on the crystal's structure and ground state.", "r²SCAN puts the magnetic metals Cr, Fe and Co too low in energy beside many of their compounds, so one that has been made can seem unstable, most of all where that element is among its competing phases.", "r²SCAN can give a metal moments that are too large, or that the real one lacks, and can choose the wrong order."], "caution": "The crystal's structure or ground state is in some doubt; see the notes after the results.", "values": {"unscreened_plasma_energy_of_free_electrons_eV": 6.52, "least_unscreened_plasma_energy_over_polarisations_eV": 6.39, "polarisation_of_plasmon_and_onset": "none, as they are those of the mean ε", "lowest_plasmon_eV": null, "interband_onset_eV": null, "reflectance_percent": {"450 nm": 53, "550 nm": 63, "633 nm": 72, "650 nm": 73}, "permittivity_at_633_nm": {"ε1": -12, "ε2": 11}, "interband_ε2": {"0.5 eV": 102, "0.75 eV": 52, "1 eV": 31, "1.25 eV": 19, "1.5 eV": 15, "2 eV": 9.9, "3 eV": 8.9, "5 eV": 5.0}, "plasmonic_quality_−ε1/ε2_at_633_nm": 1.2, "colour_CIELAB": {"L*": 84, "a*": 4, "b*": 10, "C*": 10}, "sunlight_absorbed_by_an_opaque_piece_percent": 26, "daylight_through_a_10_nm_film_percent": 37, "width_of_hyperbolic_range_eV": 0.0, "absorption_of_a_small_sphere_in_water_um2_per_um3": {"400 to 700 nm": 24, "700 to 1350 nm": 3.1}, "mean_interband_ε2_from_800_to_2500_nm": 38}, "structure": {"cell": {"a": 4.093, "c": 8.215}, "sites": [["Mg", "1a", 0, 0, 0], ["Cr", "1b", 0, 0, 0.5], ["Au", "1c", 0.5, 0.5, 0], ["Au", "1d", 0.5, 0.5, 0.5], ["Au", "4i", 0, 0.5, 0.2509]], "relaxed_in": "r²SCAN", "starting_structure": "a calculated one from the Alexandria database"}, "ground_state": {"method": "r²SCAN", "program": "dft", "energy_above_hull_meV_per_atom": 33, "magnetic_order": "ferromagnetic", "kind_of_order_is_decided_in_this_method": false}, "notes_on_the_results": {"notes": ["The free electrons' plasma energy is 6.52 eV (6.4 across c and 6.8 along c). The mean ε₁ first rises through zero at 7.40 eV, but with an ε₂ of 3.3 that is too damped to count as a plasmon. With such a loss a zero counts only if its width is under a fifth of its energy, and this one's width is more than that energy. The mean ε has no plasmon up to 24 eV.", "The mean ε₂ of the transitions between bands is already over 1 at 0.3 eV, the lowest energy that is looked at, so no onset is given.", "The absorption of a small sphere of it in water has no strong, clear peak between 0.5 and 5 eV, but rises to 89 μm² per μm³ by 5 eV. The sphere's plasmon needs ε₁ near −3.5 and a small ε₂.", "From 6.11 eV to 6.42 eV, ε₁ is negative for one polarisation and positive for another, and that is the widest of several such stretches. But to count as hyperbolic it has to be larger in size than ε₂ in both, and no such range is 0.05 eV wide. Within that stretch it comes nearest at 6.20 eV, where ε is −0.25 + 4.1i across c and 0.11 + 4.1i along c.", "The remaining notes are on the crystal's structure and ground state.", "The magnetic order is undecided, since the lowest states are too close to rank with confidence."]}, "run_times": {"this_property": ["r²SCAN single point with independent-particle optics (8 atoms, 720 k-points, 180-point k-mesh for the optics, 121 bands, k·p interpolation between the k-points, spin-polarised): 1.9 min on 4 vCPUs (AMD EPYC)."]}}